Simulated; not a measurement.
{"formula": "CrCo2Zn", "space_group": "P4/mmm", "property": "plasma frequency and Fermi velocity", "method": {"name": "r²SCAN", "program": "The DFT code and BoltzTraP2 26.3.1", "known_error": "In our tests on 28 metals, its plasma frequencies missed the measured ones by 13% in the median and were mostly too high, most of all in the magnets Fe and FeSn, at 1.7 and 2.6 times the measured."}, "notes": ["BoltzTraP2 interpolated the bands from 192 irreducible k-points. The sums over the Fermi surface are at 300 K, without spin–orbit coupling, averaged over magnetic domains. The plasma frequency is Drude's, unscreened. All electrons are taken to have one mean free path λ, which isn't calculated. Correlations that make electrons heavier are left out.", "These are the figures of the magnetic order that is given, and can change much with that order.", "The remaining notes are on the crystal's structure and ground state.", "r²SCAN puts the magnetic metals Cr, Fe and Co too low in energy beside many of their compounds, so one that has been made can seem unstable, most of all where that element is among its competing phases.", "r²SCAN can give a metal moments that are too large, or that the real one lacks, and can choose the wrong order."], "caution": "The crystal's structure or ground state is in some doubt; see the notes after the results.", "values": {"plasma_frequency_eV": 2.56, "rms_fermi_velocity_1e5_m_per_s": 2.32, "resistivity_times_mean_free_path_1e-16_ohm_m2": 19.0, "lowest_plasma_frequency_eV": 2.44, "highest_plasma_frequency_eV": 2.77, "resistivity_times_mean_free_path_along_best_axis_1e-16_ohm_m2": 17.2, "resistivity_times_mean_free_path_along_worst_axis_1e-16_ohm_m2": 20.1}, "structure": {"cell": {"a": 2.82, "c": 5.834}, "sites": [["Cr", "1a", 0, 0, 0], ["Co", "2h", 0.5, 0.5, 0.2359], ["Zn", "1b", 0, 0, 0.5]], "relaxed_in": "r²SCAN", "starting_structure": "a calculated one from the Alexandria database"}, "ground_state": {"method": "r²SCAN", "program": "dft", "energy_above_hull_meV_per_atom": 151, "magnetic_order": "antiferromagnetic"}, "notes_on_the_results": {"notes": ["The plasma frequency is 2.44 eV in the ab plane and 2.77 along c, with a root mean square of 2.56. On their own k-mesh, these sums have 0.54 states per eV and atom at the Fermi level.", "The resistivity times λ is 20.1 × 10⁻¹⁶ Ω m² in the ab plane and 17.2 along c, with a harmonic mean of 19.0.", "The remaining notes are on the crystal's structure and ground state.", "The crystal's relaxation began in space group Pmmm with 4 atoms in the primitive cell, and ended within 0.03 Å of the higher symmetry of space group P4/mmm.", "In its magnetic order, a distortion strains the crystal by up to 0.6% and shifts atoms by up to 0.05 Å, which is averaged out in the structure that is given."]}, "run_times": {"this_property": ["r²SCAN single point with band energies, 3 runs (16 atoms, 1,152 k-points, spin-polarised): from 86 s (bands at 84 k-points) to 1.9 min (bands at 320 k-points) on 16 vCPUs (Intel Xeon), summing to 4.9 min.", "BoltzTraP2, band interpolation and Boltzmann transport, 2 runs (16 atoms, 18 bands): 6 s (84 irreducible k-points) and 7 s (192 irreducible k-points) on 4 vCPUs (Intel Xeon).", "Together these used 79 vCPU-minutes."]}}